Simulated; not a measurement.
{"formula": "Rb2KNiF6", "space_group": "I4/mmm", "property": "orbital make-up of the electronic states", "method": {"name": "r²SCAN+U (U = 2.4 eV on Ni), with Löwdin's projections of the states", "program": "our DFT code", "known_error": "In our tests on eleven compounds of Cr to Ni, VASP's U, which acts on other orbitals than our DFT code's, gave the d states 1 to 9 points more of the valence edge, in one made the lowest empty state another band's, and moved the d states' centre up by up to 0.4 eV and the anion's p down by up to 0.6 in the five where those were compared, while another choice of orbitals often changes a share by 10 to 60% of itself."}, "notes": ["Our DFT code projects the states on free atoms' orbitals, made orthogonal by Löwdin's method, and our own script averages over energy, so counts and shares are approximate.", "A shell's centre is the mean energy of the middle 80% of its filled states, over all its element's atoms, and its marks are the means around their 10% and 90% points. Its count includes its share of the bonds, so a formally empty shell has one too.", "What a shell has below the lowest energy that is counted, as in the 2s bands of N, O and F, is left out, so its count can be short.", "Energies are from the valence-band top, and states are counted down to −12 eV, or −17 for Rb 4p and K 3p. A shell may have gaps between its marks, so its centre is a mean and needn't be a level. Weight in a distant band can pull a mark far out, and the centre too.", "The U lowers the filled states of the shell that it acts on and raises the empty ones, so these figures depend on its size.", "The shares of the highest filled and the lowest empty state are means over any states that are degenerate with them. Those within 0.3 eV can differ, since a flatter band nearby can outweigh that state.", "The rest of the states lies in shells that aren't named, such as most elements' outer s, or in no orbital, as between the atoms. Most metals' empty p shells aren't projected on, so their neighbours' counts and shares take in part of that weight.", "These states are calculated without spin–orbit coupling, which would split Rb 4p.", "The remaining notes are on the crystal's structure and ground state.", "In our tests on five chlorides and bromides, the gap in r²SCAN with a U was up to 1.5 eV too narrow. We have tested no fluoride, whose gap may be several eV too narrow.", "r²SCAN+U can choose the wrong magnetic order, or give one to a crystal that really has none.", "With a U, an order of the d orbitals can distort a crystal far more than it really does."], "caution": "The crystal's structure or ground state is in some doubt; see the notes after the results.", "structure": {"cell": {"a": 6.234, "c": 8.538}, "sites": [["Rb", "4d", 0, 0.5, 0.25], ["K", "2a", 0, 0, 0], ["Ni", "2b", 0, 0, 0.5], ["F", "4e", 0, 0, 0.2912], ["F", "8h", 0.2823, 0.2823, 0]], "relaxed_in": "r²SCAN+U (U = 2.4 eV on Ni)", "starting_structure": "a calculated one from the Materials Project"}, "values": {"filled_shells": {"Rb 4p": {"electrons_per_atom": 6.0, "centre_eV": -8.45, "lower_mark_eV": -8.6, "upper_mark_eV": -8.3}, "K 3p": {"electrons_per_atom": 6.0, "centre_eV": -10.7, "lower_mark_eV": -10.8, "upper_mark_eV": -10.4}, "Ni 3d": {"electrons_per_atom": 7.9, "centre_eV": -3.27, "lower_mark_eV": -5.2, "upper_mark_eV": -1.0}, "F 2p": {"electrons_per_atom": 5.7, "centre_eV": -2.53, "lower_mark_eV": -4.6, "upper_mark_eV": -1.4}}, "shares_within_0.3_eV_of_the_valence_band_top_percent": {"F 2p": 64, "Ni 3d": 34, "the rest": 3}, "shares_within_0.3_eV_of_the_conduction_band_bottom_percent": {"Ni 3d": 55, "F 2p": 42, "the rest": 3}, "shares_of_the_highest_filled_state_percent": {"F 2p": 65, "Ni 3d": 33, "the rest": 2}, "shares_of_the_lowest_empty_state_percent": {"Ni 3d": 57, "F 2p": 38, "the rest": 5}, "other_spins_edge_below_the_valence_band_top_eV": 1.03, "other_spins_edge_above_the_conduction_band_bottom_eV": 1.4, "top_and_bottom_have_opposite_spins": false}, "ground_state": {"method": "r²SCAN+U", "program": "our DFT code", "energy_above_hull_meV_per_atom": 0, "magnetic_order": "ferromagnetic", "kind_of_order_is_decided_in_this_method": false}, "notes_on_the_results": {"notes": ["The highest energy at which Rb 4p holds most of the states is −8.25 eV, and the next band begins 2.75 eV above that. The highest energy at which K 3p holds most of the states is −10.65 eV, and the next band begins 2.00 eV above that.", "The remaining notes are on the crystal's structure and ground state.", "The crystal's relaxation began in space group Fm-3m with 10 atoms in the primitive cell, and didn't keep that symmetry.", "The magnetic order is undecided, since the lowest states are too close to rank with confidence.", "The electrons with a U may settle in several states, and this is the lowest that a search found in this cell."]}, "run_times": {"this_property": ["Our DFT code, r²SCAN+U single point with density of states (10 atoms, 6×6×6 k-mesh, 13×13×13 k-mesh for the density of states, spin-polarised): 28 s on 16 vCPUs (AMD EPYC)."]}}